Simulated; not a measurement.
{"formula": "Ba3SrRe2N6", "space_group": "P-3m1", "property": "spin–orbit splittings at the band edges", "method": {"name": "r²SCAN with spin–orbit coupling", "program": "dft", "known_error": "In our tests on 11 semiconductors with no atom heavier than tellurium, r²SCAN's split-off energies were typically 5% under the measured ones (in Carrier and Wei, arXiv:cond-mat/0403409), while its gaps are usually too narrow, and its spin splittings have had only one test against measurement (Sakano et al., arXiv:1205.3005)."}, "notes": ["The bands, and so the gap, were made self-consistent with spin–orbit coupling, with no atom moved.", "The crystal has an inversion, which with time reversal keeps every level twofold, so no band's spins are split.", "The remaining notes are on the crystal's structure and ground state.", "The gap in r²SCAN is typically 20 to 30% too narrow, by our tests."], "values": {"r²SCAN_gap_without_the_coupling_eV": 2.39, "r²SCAN_gap_with_the_coupling_eV": 2.33, "valence_top_at": "A", "conduction_bottom_at": "A", "valence_spin_splitting_meV": 0, "valence_spin_splitting_coefficient_α_eV_Å": 0, "conduction_spin_splitting_meV": 0, "conduction_spin_splitting_coefficient_α_eV_Å": 0}, "structure": {"cell": {"a": 6.392, "c": 7.37}, "sites": [["Ba", "1a", 0, 0, 0], ["Ba", "2d", "1/3", "2/3", 0.2736], ["Sr", "1b", 0, 0, 0.5], ["Re", "2d", "1/3", "2/3", 0.7581], ["N", "6i", 0.1733, 0.8267, 0.732]], "relaxed_in": "r²SCAN", "starting_structure": "a calculated one from the Alexandria database"}, "ground_state": {"method": "r²SCAN", "program": "dft", "energy_above_hull_meV_per_atom": 0, "magnetic_order": "none"}, "notes_on_the_results": {"notes": ["Without the coupling, neither edge is a threefold level that lies clear of the other bands, so no split-off energy is given."]}, "run_times": {"this_property": ["r²SCAN+SOC single point with band energies (12 atoms, 36 k-points, with a search for the band edges over many further k-points): 16 s on 16 vCPUs (Intel Xeon)."]}}